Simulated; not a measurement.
{"formula": "Sr4AuSb2", "space_group": "R-3m", "property": "Mössbauer parameters", "of": {"nucleus": "197Au"}, "method": {"name": "r²SCAN+rVV10", "program": "dft", "known_error": "Those of linear gold(I) were 11 to 38% too small, and those of square-planar gold(III) up to 1.9 mm/s off, most of all where the measured one is near zero."}, "notes": ["Spin–orbit coupling is left out, which can move the gradients at and beside Au and Sb. In our tests it moved some heavy elements' by next to nothing, and Bi's in Bi₂Se₃ by over half.", "The line was fitted to shifts from −1.47 to +2.45 mm/s, so one outside that range may be further off."], "values": {"sites": {"Au": {"isomer_shift_mm_per_s": null, "quadrupole_splitting_mm_per_s": -0.28, "Vzz_1e21_V_per_m2": -2.66, "asymmetry": 0, "Vzz_axis": "along c (towards a neighbouring Sr)"}}}, "structure": {"cell": {"a": 5.517, "c": 27.21}, "sites": [["Sr", "6c", 0, 0, 0.1221], ["Sr", "6c", 0, 0, 0.3716], ["Au", "3a", 0, 0, 0], ["Sb", "6c", 0, 0, 0.246]], "relaxed_in": "r²SCAN+rVV10", "starting_structure": "a calculated one from the Alexandria database"}, "ground_state": {"method": "r²SCAN+rVV10", "program": "dft", "energy_above_hull_meV_per_atom": 78, "magnetic_order": "none"}, "notes_on_the_results": {"notes": ["The parameters are for atoms at rest. Velocities are for the γ ray of 77.3 keV. The splitting has the sign of eQVzz, for the ground level's tabulated quadrupole moment Q of +547 mb (Stone, IAEA, INDC(NDS)-0833, 2021).", "At Au the isomer shift comes out as +7.80 mm/s.", "By Löwdin's projections in the DFT code, Au's d orbitals hold 9.74 electrons, and dxy + dx²−y² − (dxz + dyz)/2 − dz² is 0.00, with z along the axis of Vzz. These counts move charge from anions to cations, so they compare only between sites with like neighbours, and to about 0.03 electron. A positive imbalance makes Vzz more positive, but uneven p orbitals, which aren't counted, often outweigh it.", "The isomer shift is against a source in Pt, from the density at the nucleus by a straight line that is fitted to the measured shifts of 12 sites. It misses those by nearly a fifth of their range, so the shift isn't given as a value.", "The remaining notes are on the crystal's structure and ground state.", "Spin–orbit coupling takes the ground state's density of states at the Fermi level from 0.40 to 0.54 per eV per atom."]}, "run_times": {"this_property": ["r²SCAN+rVV10 single point with electric field gradients (7 atoms, 1,728 k-points): 1.8 min on 4 vCPUs (Intel Xeon).", "r²SCAN+rVV10 single point with electric field gradients on a coarser k-mesh as a check (7 atoms, 864 k-points): 74 s on 4 vCPUs (Intel Xeon).", "r²SCAN+rVV10 single point (7 atoms, 392 k-points): 24 s on 4 vCPUs (AMD EPYC).", "Together these used 14 vCPU-minutes."]}}